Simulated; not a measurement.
{"series": "desorption of a radical, as the face changes (reaction: CH₃* → CH₃(g); crystal: GaN; cover of the other sites: H; other atom's group: H)", "what_changes": "the face", "about": "These values are gathered from the members' own records, and the series may have further members that aren't given here. A pair of members is compared in the methods that have both. The methods disagree on it if two put it in opposite orders, each by more than any stated margin, and it's otherwise too close to tell if one is within that margin. Signs are counted likewise. A percentage is null where the mean size is within the margin. Agreement between methods doesn't show that they're right.", "quantities": [{"quantity": "the desorption energy, in eV", "methods_and_checks": ["Plane-wave PAW DFT on slabs in the DFT code, with no zero-point terms. A learned potential proposed the structures, r²SCAN+rVV10 converged them, and any other method is a single point on those. Too few measurements were found to check this sort of step. Against the measured barrier to methyl's desorption from GaAs(001), whose face and coverage needn't be ours, r²SCAN+rVV10 was 0.37 eV too low (19% of its size). On the same structures the error was 0.26 eV (13%) in HSE06-D3(BJ), 0.36 eV (18%) in rev-vdW-DF2, 0.74 eV (38%) in RPBE. RPBE has no dispersion term, so can put a state that dispersion binds, as it does a large adsorbed molecule, far too high. The methods' agreement is therefore also counted without it."], "members": [{"member": "(000-1), at a surface N atom, with one top atom in four uncovered", "r²SCAN+rVV10": 3.64, "HSE06-D3(BJ)": 3.95, "rev-vdW-DF2": 3.86, "RPBE": 3.25}, {"member": "(0001), at a surface Ga atom, with one top atom in four uncovered", "r²SCAN+rVV10": 3.28, "HSE06-D3(BJ)": 3.51, "rev-vdW-DF2": 3.34, "RPBE": 2.87, "ωB97M-V": 3.63}, {"member": "(0001)-2×2 with N adatoms, at a surface N adatom", "r²SCAN+rVV10": 3.75, "HSE06-D3(BJ)": 4.09, "rev-vdW-DF2": 4.01, "RPBE": 3.55, "ωB97M-V": 4.18}], "agreement": {"margin": 0.03, "all methods but RPBE": {"on_each_member's_sign": {"agree": 3, "disagree": 0}, "on_each_pair's_order": {"agree": 3, "disagree": 0}}, "all methods": {"on_each_member's_sign": {"agree": 3, "disagree": 0}, "on_each_pair's_order": {"agree": 3, "disagree": 0}}, "HSE06-D3(BJ) against r²SCAN+rVV10": {"on_each_member's_sign": {"agree": 3, "disagree": 0}, "on_each_pair's_order": {"agree": 3, "disagree": 0}, "mean_difference": 0.293, "mean_absolute_difference_as_percent_of_the_mean_size": 8.2, "mean_absolute_difference_in_changes_between_members_as_percent_of_their_mean_size": 23.4}, "rev-vdW-DF2 against r²SCAN+rVV10": {"on_each_member's_sign": {"agree": 3, "disagree": 0}, "on_each_pair's_order": {"agree": 3, "disagree": 0}, "mean_difference": 0.18, "mean_absolute_difference_as_percent_of_the_mean_size": 5.1, "mean_absolute_difference_in_changes_between_members_as_percent_of_their_mean_size": 42.6}, "ωB97M-V against r²SCAN+rVV10": {"on_each_member's_sign": {"agree": 2, "disagree": 0}, "on_each_pair's_order": {"agree": 1, "disagree": 0}, "mean_difference": 0.39, "mean_absolute_difference_as_percent_of_the_mean_size": 11.1, "mean_absolute_difference_in_changes_between_members_as_percent_of_their_mean_size": 17.0}, "RPBE against r²SCAN+rVV10": {"on_each_member's_sign": {"agree": 3, "disagree": 0}, "on_each_pair's_order": {"agree": 3, "disagree": 0}, "mean_difference": -0.333, "mean_absolute_difference_as_percent_of_the_mean_size": 9.4, "mean_absolute_difference_in_changes_between_members_as_percent_of_their_mean_size": 44.7}}}]}